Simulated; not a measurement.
{"title": "On α-cristobalite SiO₂(101) with 4.9 F per nm², BI₃ hands one I to one Si atom, and leaves with one of the surface's halogen atoms", "sort": "barrier of a ligand exchange", "process": "A model of a step in thermal atomic layer etching. Materials and reagents are varied systematically, so this pair needn't be a known or workable etch.", "equation": "F* + BI₃ → I* + BFI₂", "notation": "A star marks what is bound to the surface. Each gas is the one written molecule, though some would condense or form dimers, as those of Al and Ga do strongly.", "surface": "α-cristobalite SiO₂(101) with 4.9 F per nm². The reacting atom is one of the top Si atoms, chosen for its bonds to F. It starts with 3 O and 1 F as neighbours, of which 1 F is terminal. Only paths that hand the ligand to that atom were searched.", "series": [{"series": "On fluorides and fluorinated surfaces, BI₃ hands one I to a metal atom, and leaves with one of the surface's halogen atoms", "what_changes": "the surface", "here": "α-cristobalite SiO₂(101) with 4.9 F per nm²"}, {"series": "On α-cristobalite SiO₂(101) with 4.9 F per nm², a reagent hands one I to one Si atom, and leaves with one of the surface's halogen atoms", "what_changes": "the reagent", "here": "BI₃"}, {"series": "On α-cristobalite SiO₂(101) with 4.9 F per nm², BL₃ hands one L to one Si atom, and leaves with one of the surface's halogen atoms", "what_changes": "the ligand L", "here": "I"}], "method": {"slab": "The slab was cut from the bulk crystal, with two sheets of tetrahedra. Its lowest layers are held at the bulk's places, and their cut bonds are capped with H. Its top was annealed with the learned potential PET-MAD-S 1.6, and r²SCAN+rVV10 then chose among several forms. For this record DFT relaxed all but the 40 held atoms of the slab's 104 (Si₃₂H₈O₅₆F₈), in a periodic cell of 12.86 by 12.86 Å at 99° (1.63 nm²) that is 25 Å high.", "dft": "Plane-wave PAW DFT, with a cutoff of 570 eV (around which the plane waves fade out), the Γ point alone, Gaussian smearing of 0.02 eV and a dipole correction. Each gas is one molecule in a box, at the same cutoff. Structures were converged on r²SCAN+rVV10's own forces, to 0.03 eV/Å unless a doubt says otherwise, by our optimiser, in which a learned potential only chooses the next point. Each energy is then a single point with a search for lower electronic states, magnetic ones included. The values in HSE06-D3(BJ), rev-vdW-DF2, RPBE and ωB97M-V are such single points on r²SCAN+rVV10's structures, and not those methods' own minima or saddles. RPBE has no dispersion term, so can put a state that dispersion binds, as it does a large adsorbed molecule, far too high.", "search": "Paths were searched with the potential PET-MAD (PET-MAD-S 1.6, learned from r²SCAN without spin), with D3(BJ) added. From 3 choices of reacting atoms it relaxed 224 poses with the bonds half made, tried to climb from 32 of them to saddles, and drove the bonds from 20 other starts, and found 35 paths, repeats included. One of the lowest paths was then tried in DFT. Each saddle has a negative curvature in DFT, and was followed down on both sides. A lower path, or another reaction altogether, may exist. Any barrier between the gas and the path's start wasn't searched for in DFT. Where a path's products lie above its saddle, it was ranked mostly by their energy in the potential. The potential also searched for deeper bound states, from about 30 starts in which the ligand had already passed. By the potential, none was deep enough for its rise to the products to exceed the path's largest.", "clusters": "A value “on a cluster” is the slab's in ωB97M-V, plus the named method's less ωB97M-V's on H3BFI3O3Si, which is cut from each structure around the reacting atoms, with H on its 3 cut bonds. A gas is its own cluster. Those runs are the DFT code's, all-electron and scalar-relativistic, with the functionals in x2c-TZVPPall with added diffuse functions, and with no counterpoise correction. CCSD(T) is on restricted Hartree–Fock orbitals, with a frozen core and frozen natural orbitals, in x2c-TZVPPall, and MP2 adds the step to x2c-QZVPPall with diffuse functions, without extrapolating. Whatever the cluster leaves out, such as most of a molecule's binding by dispersion, stays the hybrid's. As a test of the cut, the change from r²SCAN+rVV10 to ωB97M-V in the barrier differs by 0.01 eV between cluster and slab, or 1% of that value.", "zero_point_terms": "They are harmonic, from the vibrations of 9 atoms at and around the reacting bonds, with all the others held.", "warnings": "The optimiser's points go through the program's interface for dynamics, which can warn of a trajectory's energy whenever the search jumps to an unrelated structure. A real change of electronic state at a given structure shows against its single point, and is then listed as a doubt."}, "known_errors": ["This sort missed our check against the temperatures at which chlorosilanes begin to exchange Cl for F on fluoride powders, which tests only an order. Over 14 cases, the path's highest point over the free reagent in r²SCAN+rVV10 put 16 of 22 like pairs (73%) in the measured order, where the mark was 75% and chance gives 50%. No other reagent or sort of surface was tested. Si(CH₃)₄, which doesn't react, lay above SiCl₄ on 5 of the 5 fluorides that have both values, where the mark was 5 of 6. No single step's measured barrier was found.", "A search with twice the effort and another seed led DFT to a highest saddle or a product over 0.1 eV lower in 8 of 28 repeated cases (by up to 1.19 eV), and to another sort of outcome in 3. On bare oxides alone, it found a lower one in 4 of 7. A finer k-mesh changed 14 cases' energies by 0.003 eV on average (0.4% of their mean size), and by at most 0.01.", "Molecules and crystals passed our check of the changes between like cases, against measured or tabulated enthalpies, which include the vibrations that these energies lack. r²SCAN+rVV10's mean errors, with their shares of the enthalpies' mean size, were 0.17 eV (5%) for 19 sublimations of halides, 0.10 eV (9%) for 13 gaseous dimers and adducts, 0.31 eV (33%) for 9 gas reactions that each exchange two to four F for Cl (half of it from InF₃ alone) and 0.33 eV (35%) for 4 reactions that form gaseous acetylacetonates. In the first two groups its values mostly lie above the enthalpies. On r²SCAN+rVV10's structures the four shares were 4, 8, 50 and 52% in HSE06-D3(BJ); 11, 10, 39 and 46% in rev-vdW-DF2; 43, 42, 41 and 53% in RPBE; 4, 5, 35 and 24% in ωB97M-V.", "Energies are electronic ones, extrapolated to no smearing, with no zero-point, thermal or entropy terms and no spin–orbit coupling. They hold for this slab and coverage, and the slab's size wasn't varied for this case."], "reacting_bonds": {"site_and_mechanism": "B goes to a terminal F of the same Si atom", "bonds_to_form": ["I107–Si82", "B105–F102"], "bonds_to_break": ["B105–I107"], "bonds_free_to_break_or_stay": ["F102–Si82"]}, "outcome": "One saddle was found on the path.", "values": [{"quantity": "barrier", "definition": "The energy of the saddle less that of the path's start.", "eV": {"r²SCAN+rVV10": 1.47, "CCSD(T) on a cluster": 1.66, "HSE06-D3(BJ)": 1.44, "rev-vdW-DF2": 1.39, "RPBE": 1.68, "ωB97M-V": 1.44}, "agreement": "The slab's 4 methods with dispersion span 0.08 eV, or 5% of r²SCAN+rVV10's value.", "zero_point_term_to_add_eV": {"r²SCAN+rVV10": -0.02}}, {"quantity": "saddle's energy from the gas", "definition": "The energy of the saddle less that of the reactants apart. It's negative where the saddle lies below the gas's level.", "eV": {"r²SCAN+rVV10": 1.05, "CCSD(T) on a cluster": 1.23, "HSE06-D3(BJ)": 0.9, "rev-vdW-DF2": 1.06, "RPBE": 1.95, "ωB97M-V": 0.98}, "agreement": "The slab's 4 methods with dispersion agree on the sign, and span 0.16 eV, or 15% of r²SCAN+rVV10's value. RPBE, without dispersion, has the same sign as r²SCAN+rVV10.", "zero_point_term_to_add_eV": {"r²SCAN+rVV10": -0.02}}, {"quantity": "reverse barrier", "definition": "The energy of the saddle less that of the path's end.", "eV": {"r²SCAN+rVV10": 1.49, "CCSD(T) on a cluster": 1.56, "HSE06-D3(BJ)": 1.5, "rev-vdW-DF2": 1.43, "RPBE": 1.66, "ωB97M-V": 1.53}, "agreement": "The slab's 4 methods with dispersion span 0.10 eV, or 7% of r²SCAN+rVV10's value.", "zero_point_term_to_add_eV": {"r²SCAN+rVV10": -0.02}}, {"quantity": "largest rise", "definition": "Each method's own largest rise from one state to a later one, between the reactants and the products, among the states that it calculated. In r²SCAN+rVV10 it's from the path's start to the saddle.", "eV": {"r²SCAN+rVV10": 1.47, "CCSD(T) on a cluster": 1.66, "HSE06-D3(BJ)": 1.44, "rev-vdW-DF2": 1.39, "RPBE": 1.95, "ωB97M-V": 1.44}, "agreement": "The slab's 4 methods with dispersion span 0.08 eV, or 5% of r²SCAN+rVV10's value.", "zero_point_term_to_add_eV": {"r²SCAN+rVV10": -0.02}}, {"quantity": "adsorption energy", "definition": "The energy of the path's start less that of the reactants apart. It's negative where the gas binds, before it reacts. Only places near the reacting sites were searched.", "eV": {"r²SCAN+rVV10": -0.42, "CCSD(T) on a cluster": -0.43, "HSE06-D3(BJ)": -0.54, "rev-vdW-DF2": -0.33, "RPBE": 0.28, "ωB97M-V": -0.46}, "agreement": "The slab's 4 methods with dispersion agree on the sign, and span 0.21 eV, or 50% of r²SCAN+rVV10's value. RPBE, without dispersion, has the opposite sign to r²SCAN+rVV10.", "zero_point_term_to_add_eV": {"r²SCAN+rVV10": 0.01}}, {"quantity": "reaction energy", "definition": "The energy of the products apart less that of the reactants apart. It's negative where the step releases energy. The surface after was relaxed from this path's end, and may not be in its lowest form.", "eV": {"r²SCAN+rVV10": -0.03, "CCSD(T) on a cluster": 0.08, "HSE06-D3(BJ)": -0.13, "rev-vdW-DF2": -0.05, "RPBE": 0.05, "ωB97M-V": -0.11}, "agreement": "The slab's 4 methods with dispersion agree on the sign, and span 0.10 eV.", "zero_point_term_to_add_eV": {"r²SCAN+rVV10": 0.0}}, {"quantity": "reaction energy before anything leaves", "definition": "The energy of the path's end less that of the reactants apart.", "eV": {"r²SCAN+rVV10": -0.43, "CCSD(T) on a cluster": -0.33, "HSE06-D3(BJ)": -0.6, "rev-vdW-DF2": -0.37, "RPBE": 0.3, "ωB97M-V": -0.55}, "agreement": "The slab's 4 methods with dispersion agree on the sign, and span 0.23 eV, or 53% of r²SCAN+rVV10's value. RPBE, without dispersion, has the opposite sign to r²SCAN+rVV10.", "zero_point_term_to_add_eV": {"r²SCAN+rVV10": 0.01}}, {"quantity": "desorption energy of what leaves", "definition": "The energy of the products apart less that of the path's end. It includes the surface's relaxation afterwards, and no barrier to it was searched for.", "eV": {"r²SCAN+rVV10": 0.41, "CCSD(T) on a cluster": 0.4, "HSE06-D3(BJ)": 0.48, "rev-vdW-DF2": 0.32, "RPBE": -0.24, "ωB97M-V": 0.43}, "agreement": "The slab's 4 methods with dispersion agree on the sign, and span 0.16 eV, or 39% of r²SCAN+rVV10's value. RPBE, without dispersion, has the opposite sign to r²SCAN+rVV10.", "zero_point_term_to_add_eV": {"r²SCAN+rVV10": -0.01}}], "rate_constants": {"about": "log₁₀ of rates in s⁻¹ over one saddle at one site, by harmonic transition-state theory. Each takes its method's energies, and r²SCAN+rVV10's quantum vibrations of the atoms that the zero-point terms cover, with those under 50 cm⁻¹ raised to that. The spread is that of the methods with dispersion. It isn't the whole error, since tunnelling, other paths, anharmonic motion and the other atoms' entropy are left out. None is given where a barrier is too low for the theory, or from a molecule that the method binds by under 3kT. They haven't been checked against measurements, and aren't rates of growth or etching.", "tables": [{"of": "From the gas over the saddle. It's for a free site and an ideal gas at 1 Torr, and holds while adsorbed molecules mostly desorb again. None is given where they would mostly fill the site.", "rates": [{"celsius": 150, "log10_per_second": {"r²SCAN+rVV10": -13.3, "CCSD(T) on a cluster": -15.4, "HSE06-D3(BJ)": -11.4, "rev-vdW-DF2": -13.3, "RPBE": -24.0, "ωB97M-V": -12.4}, "spread_in_decades": 4.0}, {"celsius": 250, "log10_per_second": {"r²SCAN+rVV10": -10.7, "CCSD(T) on a cluster": -12.4, "HSE06-D3(BJ)": -9.2, "rev-vdW-DF2": -10.8, "RPBE": -19.4, "ωB97M-V": -10.0}, "spread_in_decades": 3.2}, {"celsius": 350, "log10_per_second": {"r²SCAN+rVV10": -9.0, "CCSD(T) on a cluster": -10.4, "HSE06-D3(BJ)": -7.7, "rev-vdW-DF2": -9.0, "RPBE": -16.3, "ωB97M-V": -8.4}, "spread_in_decades": 2.7}]}, {"of": "From the path's start over the saddle. The molecule can desorb instead, so this doesn't rank gases by how readily they react.", "rates": [{"celsius": 150, "log10_per_second": {"r²SCAN+rVV10": -5.2, "CCSD(T) on a cluster": -7.4, "HSE06-D3(BJ)": -4.9, "rev-vdW-DF2": -4.2, "RPBE": null, "ωB97M-V": -4.8}, "spread_in_decades": 3.2}, {"celsius": 250, "log10_per_second": {"r²SCAN+rVV10": -1.9, "CCSD(T) on a cluster": -3.7, "HSE06-D3(BJ)": -1.6, "rev-vdW-DF2": -1.1, "RPBE": null, "ωB97M-V": -1.6}, "spread_in_decades": 2.6}, {"celsius": 350, "log10_per_second": {"r²SCAN+rVV10": 0.3, "CCSD(T) on a cluster": -1.2, "HSE06-D3(BJ)": 0.6, "rev-vdW-DF2": 1.0, "RPBE": null, "ωB97M-V": 0.6}, "spread_in_decades": 2.2}]}, {"of": "Backwards from the path's end over the saddle. The molecule can desorb instead, so this doesn't rank gases by how readily they react.", "rates": [{"celsius": 150, "log10_per_second": {"r²SCAN+rVV10": -5.9, "CCSD(T) on a cluster": -6.7, "HSE06-D3(BJ)": -6.1, "rev-vdW-DF2": -5.3, "RPBE": null, "ωB97M-V": -6.4}, "spread_in_decades": 1.4}, {"celsius": 250, "log10_per_second": {"r²SCAN+rVV10": -2.6, "CCSD(T) on a cluster": -3.2, "HSE06-D3(BJ)": -2.7, "rev-vdW-DF2": -2.1, "RPBE": null, "ωB97M-V": -3.0}, "spread_in_decades": 1.1}, {"celsius": 350, "log10_per_second": {"r²SCAN+rVV10": -0.3, "CCSD(T) on a cluster": -0.9, "HSE06-D3(BJ)": -0.4, "rev-vdW-DF2": 0.1, "RPBE": null, "ωB97M-V": -0.7}, "spread_in_decades": 1.0}]}]}, "states": {"about": "All of these are r²SCAN+rVV10's, unless a key names another method. An atom's number is its place in the cell, and a bonded neighbour is any atom within about 1.3 times the sum of the covalent radii, which at a saddle can be a mere contact. Energies count from the surface before the step, with any arriving gas far away. An imaginary wavenumber is from DFT's curvature along a direction that the optimiser's model gave, so its size is a lower limit. A slab's gap and edges are those of the whole thin slab at its k-points, surface states and underside included, so they aren't the material's own. Where a molecule has no bound empty level, its LUMO is a state of its box. The dipole is the whole cell's, and is positive where its positive end is on top.", "in_order": [{"state": "the surface before the step", "is": "a minimum", "lengths_Å": {"F102–Si82": 1.57}, "bonded_neighbours_Å": {"Si82": "F102 1.57, O86 1.61, O80 1.61, O58 1.62", "F102": "Si82 1.57"}, "bader_charges_e": {"Si82": 3.37, "F102": -0.86}, "gap_eV": {"r²SCAN+rVV10": 7.07, "HSE06-D3(BJ)": 8.23}, "band_edges_from_the_vacuum_eV": {"r²SCAN+rVV10": {"highest_filled": -9.39, "lowest_empty": -2.32}, "HSE06-D3(BJ)": {"highest_filled": -10.29, "lowest_empty": -2.06}}, "dipole_e_Å": -1.07}, {"state": "the arriving gas", "is": "a molecule of BI₃", "lengths_Å": {"B105–I107": 2.12}, "bonded_neighbours_Å": {"B105": "I106 2.12, I108 2.12, I107 2.12", "I107": "B105 2.12"}, "bader_charges_e": {"B105": 0.59, "I107": -0.2}, "homo_lumo_gap_eV": {"r²SCAN+rVV10": 3.44, "HSE06-D3(BJ)": 4.11}}, {"state": "the path's start", "is": "a minimum", "energy_eV": -0.42, "lengths_Å": {"I107–Si82": 4.05, "B105–F102": 3.49, "B105–I107": 2.13, "F102–Si82": 1.57}, "bonded_neighbours_Å": {"Si82": "F102 1.57, O86 1.61, O80 1.61, O58 1.62", "F102": "Si82 1.57", "B105": "I108 2.11, I106 2.12, I107 2.13", "I107": "B105 2.13"}, "bader_charges_e": {"Si82": 3.37, "F102": -0.86, "B105": 0.59, "I107": -0.18, "sum over the atoms from the gas": 0.06}, "gap_eV": {"r²SCAN+rVV10": 3.43, "HSE06-D3(BJ)": 4.11}, "dipole_e_Å": -0.98}, {"state": "the saddle", "is": "a saddle", "energy_eV": 1.05, "lengths_Å": {"I107–Si82": 2.72, "B105–F102": 1.51, "B105–I107": 2.35, "F102–Si82": 1.9}, "angles_deg": {"B105–I107–Si82": 71, "F102–Si82–I107": 72, "I107–B105–F102": 91, "Si82–F102–B105": 120}, "imaginary_wavenumber_per_cm": 83, "bonded_neighbours_Å": {"Si82": "O86 1.60, O80 1.62, O58 1.64, F102 1.90, I107 2.72", "F102": "B105 1.51, Si82 1.90", "B105": "F102 1.51, I108 2.16, I106 2.18, I107 2.35", "I107": "B105 2.35, Si82 2.72"}, "bader_charges_e": {"Si82": 3.21, "F102": -0.91, "B105": 0.99, "I107": -0.29}, "gap_eV": {"r²SCAN+rVV10": 3.29, "HSE06-D3(BJ)": 3.98}, "dipole_e_Å": -1.01}, {"state": "the path's end", "is": "a minimum", "energy_eV": -0.43, "lengths_Å": {"I107–Si82": 2.41, "B105–F102": 1.32, "B105–I107": 3.85, "F102–Si82": 3.94}, "bonded_neighbours_Å": {"Si82": "O86 1.61, O80 1.62, O58 1.62, I107 2.41", "F102": "B105 1.32", "B105": "F102 1.32, I108 2.12, I106 2.13", "I107": "Si82 2.41"}, "bader_charges_e": {"Si82": 3.16, "F102": -0.86, "B105": 1.28, "I107": -0.6}, "gap_eV": {"r²SCAN+rVV10": 4.42, "HSE06-D3(BJ)": 5.12}, "dipole_e_Å": -0.82}, {"state": "the surface after the step", "is": "a minimum", "lengths_Å": {"I107–Si82": 2.4}, "bonded_neighbours_Å": {"Si82": "O86 1.61, O80 1.62, O58 1.62, I107 2.40", "I107": "Si82 2.40"}, "bader_charges_e": {"Si82": 3.16, "I107": -0.6}, "gap_eV": {"r²SCAN+rVV10": 5.42, "HSE06-D3(BJ)": 6.15}, "band_edges_from_the_vacuum_eV": {"r²SCAN+rVV10": {"highest_filled": -7.58, "lowest_empty": -2.16}, "HSE06-D3(BJ)": {"highest_filled": -8.05, "lowest_empty": -1.9}}, "dipole_e_Å": -0.92}, {"state": "the leaving gas", "is": "a molecule of BI₂F", "lengths_Å": {"B105–F102": 1.31}, "bonded_neighbours_Å": {"F102": "B105 1.31", "B105": "F102 1.31, I106 2.13, I108 2.13"}, "bader_charges_e": {"F102": -0.85, "B105": 1.3}, "homo_lumo_gap_eV": {"r²SCAN+rVV10": 4.5, "HSE06-D3(BJ)": 5.19}}]}, "structures": {"about": "Positions in Å of the reacting groups and the atoms that hold them, with the vacuum along +z. The minima and saddles are r²SCAN+rVV10's. The slab is periodic in its plane, so two bonded atoms may be printed a cell apart.", "the path's start": "O58 3.65 1.53 11.72; O80 2.17 3.56 12.39; Si82 3.48 2.73 12.79; O86 4.78 3.68 12.82; F102 3.30 2.13 14.23; B105 4.44 4.49 16.52; I106 6.44 4.91 15.97; I107 2.85 5.57 15.61; I108 4.00 3.00 17.96", "the saddle": "O58 3.66 1.49 11.82; O80 2.26 3.50 12.36; Si82 3.57 2.71 12.91; O86 4.87 3.64 12.82; F102 4.26 1.45 14.15; B105 4.45 1.84 15.60; I106 6.45 2.66 15.87; I107 2.79 3.49 15.40; I108 3.86 0.21 16.88", "the path's end": "O58 3.68 1.57 11.72; O80 2.22 3.61 12.38; Si82 3.51 2.75 12.82; O86 4.81 3.70 12.83; F102 7.04 2.56 14.58; B105 6.79 2.99 15.80; I106 6.16 5.00 16.08; I107 3.20 1.82 15.02; I108 7.06 1.62 17.40"}, "run_times": ["search for a molecule's low forms with the learned potential OrbMol-v2, 2 runs (4 atoms): 9 to 10 s each on 8 vCPUs (AMD EPYC).", "search for the step's paths with the learned potential PET-MAD and D3(BJ) (108 atoms): 1,380 s on 16 vCPUs (Intel Xeon).", "r²SCAN+rVV10 relaxation, with the learned potential PET-MAD choosing the steps, 7 runs (104 to 108 atoms): 36 to 295 s each on 16 vCPUs (AMD EPYC, AMD EPYC 9755, Intel Xeon).", "r²SCAN+rVV10 single point, with a search for lower electronic states, 10 runs (104 to 108 atoms): 45 to 169 s each on 16 vCPUs (AMD EPYC, AMD EPYC 9755, Intel Xeon).", "r²SCAN+rVV10 relaxation of a molecule in the DFT code, with the learned potential PET-MAD choosing the steps, 3 runs (4 atoms): 23 to 32 s each on 8 vCPUs (AMD EPYC, Intel Xeon).", "r²SCAN+rVV10 single point of a molecule in the DFT code, with a search for lower electronic states, 5 runs (4 atoms): 25 to 59 s each on 8 vCPUs (AMD EPYC 9755).", "r²SCAN+rVV10 search for saddles and their ends in the DFT code, with the learned potential PET-MAD choosing the steps (108 atoms): 939 s on 16 vCPUs (Intel Xeon).", "rev-vdW-DF2 single point of a molecule in the DFT code, with a search for lower electronic states, 4 runs (4 atoms): 19 to 78 s each on 8 vCPUs (AMD EPYC 9755, Intel Xeon).", "RPBE single point of a molecule in the DFT code, with a search for lower electronic states, 4 runs (4 atoms): 9 to 20 s each on 8 vCPUs (AMD EPYC 9755, Intel Xeon).", "HSE06-D3(BJ) single point of a molecule in the DFT code, with a search for lower electronic states, 3 runs (4 atoms): 33 to 57 s each on 8 vCPUs (AMD EPYC 9755, Intel Xeon).", "ωB97M-V single point of a molecule in the DFT code, with a search for lower electronic states, 3 runs (4 atoms): 61 to 287 s each on 8 vCPUs (AMD EPYC 9755, Intel Xeon).", "rev-vdW-DF2 single point, with a search for lower electronic states, 3 runs (104 atoms): 32 to 232 s each on 16 vCPUs (AMD EPYC, Intel Xeon).", "RPBE single point, with a search for lower electronic states, 3 runs (104 atoms): 19 to 46 s each on 16 vCPUs (AMD EPYC, Intel Xeon).", "HSE06-D3(BJ) single point, with a search for lower electronic states (104 atoms): 16 s on one H200.", "ωB97M-V single point, with a search for lower electronic states (104 atoms): 29 s on one H200.", "rev-vdW-DF2 single points on 4 structures in the DFT code, with a search for lower electronic states (108 atoms): 476 s on 16 vCPUs (Intel Xeon).", "RPBE single points on 4 structures in the DFT code, with a search for lower electronic states (108 atoms): 124 s on 16 vCPUs (AMD EPYC).", "HSE06-D3(BJ) single points on 4 structures in the DFT code, with a search for lower electronic states (108 atoms): 76 s on one H100.", "ωB97M-V single points on 4 structures in the DFT code, with a search for lower electronic states (108 atoms): 120 s on one H100.", "r²SCAN+rVV10 force constants by finite differences in the DFT code, 5 runs (104 to 108 atoms): 197 to 1,387 s each on 16 vCPUs (AMD EPYC, AMD EPYC 9755, Intel Xeon Platinum 8259CL).", "r²SCAN+rVV10 force constants by finite differences in the DFT code, 2 runs (4 atoms): 110 to 140 s each on 8 vCPUs (Intel Xeon).", "search for bound states with the learned potential PET-MAD and D3(BJ) (108 atoms): 197 s on 16 vCPUs (AMD EPYC).", "HSE06-D3(BJ) single point, with a search for lower electronic states, 2 runs (104 atoms): 127 to 589 s each on 16 vCPUs (AMD EPYC, Intel Xeon).", "ωB97M-V single point, with a search for lower electronic states, 2 runs (104 atoms): 360 to 449 s each on 16 vCPUs (AMD EPYC).", "search for low forms with the learned potential PET-MAD and D3(BJ) (104 atoms): 780 s on 16 vCPUs (Intel Xeon).", "r²SCAN+rVV10 relaxation of a molecule in the DFT code, with the learned potential OrbMol-v2 choosing the steps, 2 runs (4 atoms): 17 to 18 s each on 16 vCPUs (AMD EPYC).", "HSE06-D3(BJ) single point of a molecule in the DFT code, with a search for lower electronic states (4 atoms): 9 s on one H100.", "ωB97M-V single point of a molecule in the DFT code, with a search for lower electronic states (4 atoms): 12 s on one H100.", "single points of a molecule or a capped cluster in HSE06-D3(BJ), ωB97M-V, r²SCAN+rVV10, in a triple-zeta basis, in the DFT code, 7 runs (4 to 12 atoms): 5 to 33 s each on 8 vCPUs (AMD EPYC, AMD EPYC 9755, Intel Xeon 6975P-C).", "CCSD(T) of a molecule or a capped cluster in a triple-zeta basis, with MP2 in a quadruple-zeta one, in the DFT code, 2 runs (4 to 8 atoms): 16 to 27 s each on 8 vCPUs (AMD EPYC, AMD EPYC 9755).", "CCSD(T) of a molecule or a capped cluster in a triple-zeta basis, with MP2 in a quadruple-zeta one, in the DFT code, 2 runs (4 to 8 atoms): 28 to 34 s each on 16 vCPUs (AMD EPYC 9755, Intel Xeon).", "CCSD(T) of a molecule or a capped cluster in a triple-zeta basis, with MP2 in a quadruple-zeta one, in the DFT code, 3 runs (12 atoms): 32 to 97 s each on 32 vCPUs (AMD EPYC, Intel Xeon)."]}